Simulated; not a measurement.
{"material": "amorphous SiO₂/largely crystalline HfO₂ with an oxide layer of 75% Pb and 25% Th", "family": "dipole layers between amorphous silica and largely crystalline hafnia", "design": {"dopant": "Pb", "codopant": "Th", "share": 25}, "added_cations_1e14_per_cm2": {"Pb": 5.44, "Th": 1.81}, "method": "Learned potentials made this structure. NEP89 quenched the two films, and PET-MAD relaxed them, and then, with every mass set to 25 u, melted the middle of the stack at 5000 K, held it at 3200 K for 4.5 ps, cooled it to 1400 K in 9 ps and then to 100 K, and relaxed it. r²SCAN at 500 eV (PAW, Γ point, dipole correction) then relaxed it for up to 12 steps, towards 0.12 eV/Å. Atoms tagged 0 stayed where the potentials put them, and those tagged 2 moved as one body. The undoped stacks' and crystalline oxides' values were calculated beforehand in the DFT code, with the same PAW files. A threshold shift is the vacuum step of a blank, which is the same stack with a layer of HfO₂, less this stack's.", "check_against_measurements": "This method missed its check: for six elements, differences between mean shifts were 0.32 V off, where 0.25 was allowed and predicting no change gives 0.44. That supports a large change's direction, and not its size. The other quantities are unchecked. No measured shift was compared for Pb. No measured shift was compared for Th.", "limits": "There is no silicon channel, gate metal or fixed charge, and the layer was put at the interface by hand. The potentials have no explicit long-range electrostatics. PET-MAD's energies favour large dipoles more than r²SCAN's do, so it probably exaggerates differences between layers. The slab's free faces can set its gap. The melt's height is fixed by an assumed volume for each oxide, which the added thickness mostly repeats.", "note": "This is one small glass. Its step scatters from glass to glass by 0.6 to 1.2 V, depending on the layer, so only the mean of many is a prediction. A state's shares are as the DFT code divides it among the atoms, and another division would give other shares.", "zero_of_the_shifts": "The blank only adds HfO₂ to HfO₂, which should shift nothing, yet its vacuum step lies 0.26 ± 0.05 V from that of the stack with no layer, for an unknown cause. So the zero of these shifts is unsure by about that much, and those from the blank were mostly more negative than the measured ones.", "threshold_shift_of_all_cells_V": {"mean": -0.705, "standard_error": 0.078, "cells": 128, "mean_from_the_stack_with_no_layer": -0.44}, "r2SCAN": {"vacuum_step_hafnia_less_silica_eV": 0.872, "slab_gap_eV": 2.886, "highest_filled_state_shares": {"Si": 0.0, "O": 0.95, "Hf": 0.04, "Pb": 0.0, "Th": 0.0}, "lowest_empty_state_shares": {"Si": 0.06, "O": 0.44, "Hf": 0.0, "Pb": 0.49, "Th": 0.0}, "threshold_shift_V": -3.177, "largest_force_left_eV_per_angstrom": 0.198, "dopants": {"Pb": {"effective_coordination_number": 2.95, "oxygen_bond_angstrom": 2.292, "share_of_its_oxygens_on_Si": 0.56, "share_of_its_oxygens_on_Hf": 0.56}, "Th": {"effective_coordination_number": 5.14, "oxygen_bond_angstrom": 2.318, "share_of_its_oxygens_on_Si": 0.27, "share_of_its_oxygens_on_Hf": 0.82}}, "Si_O_Si_bridges": 43, "oxygens_on_one_Si": 10, "O_O_bonds": 0}, "structure_from_the_learned_potentials": {"cell_angstrom": [10.5, 10.5, 30.0], "elements": "Si O Si Si Si O O Si O O Si O O O O O Si O Si O O O O Si O Si Si O O O O Si O O O Si Si Si O O O Si Si Si Si O Si O O O O O O Si O O Si O O O O O O O O O Si O O Si O O Hf Hf O O O O Hf O Hf O O O O O O O Hf O O O O Hf Hf O O O Hf Hf O O Hf Hf O O O Hf O O O O O O O Hf Hf O Hf O O O O O O O O Hf O Hf O Hf Hf O O Hf O Hf O Hf O Hf Hf O Pb O O Th O O O Pb O Pb Pb O Th O Pb O Pb O", "tags": "000101000001100001110101011000110100001110110110101011000011010011101011212221211122111211212222122122212211221122212211112211121211211221221111111111111111111111", "positions_angstrom": [[4.517, 4.554, 6.379], [3.075, 4.313, 7.072], [4.161, 9.939, 6.396], [6.523, 7.429, 13.872], [8.043, 7.101, 6.462], [4.226, 0.563, 10.432], [4.951, 3.144, 5.722], [3.866, 0.668, 8.877], [1.1, 3.578, 8.739], [8.564, 9.489, 8.828], [5.426, 1.963, 6.74], [4.657, 1.33, 12.953], [9.736, 1.894, 12.753], [9.339, 2.092, 8.467], [1.422, 2.11, 6.632], [8.844, 5.83, 5.865], [1.598, 0.598, 7.212], [10.13, 9.352, 12.736], [3.621, 0.598, 11.987], [6.64, 8.322, 10.263], [9.036, 8.365, 6.524], [2.863, 6.927, 12.986], [6.899, 2.22, 7.305], [8.502, 9.618, 12.948], [2.257, 0.732, 8.691], [5.561, 7.271, 10.865], [8.14, 8.898, 10.266], [7.51, 6.721, 7.959], [4.508, 1.939, 8.093], [8.569, 0.456, 6.57], [1.413, 8.169, 11.269], [10.45, 7.936, 11.944], [5.689, 4.797, 7.486], [1.459, 5.681, 14.858], [2.621, 10.382, 6.177], [6.006, 6.187, 8.258], [9.541, 4.578, 6.581], [8.461, 1.982, 7.086], [4.013, 7.735, 10.728], [5.743, 6.001, 9.851], [8.076, 10.064, 11.428], [9.264, 9.726, 7.36], [2.986, 5.895, 14.244], [0.054, 5.52, 14.052], [1.624, 3.633, 7.186], [3.758, 6.622, 15.427], [9.462, 1.371, 14.342], [5.227, 0.574, 5.924], [5.816, 6.987, 12.439], [0.638, 4.596, 6.322], [3.562, 4.46, 13.786], [5.017, 7.252, 7.537], [0.261, 0.81, 15.046], [2.944, 8.091, 11.893], [9.304, 4.631, 8.214], [4.519, 5.859, 5.388], [5.155, 7.275, 5.911], [0.322, 10.137, 7.405], [5.78, 8.384, 14.931], [3.364, 9.535, 12.482], [6.736, 7.377, 5.527], [9.313, 7.848, 10.766], [4.384, 8.617, 5.49], [4.37, 9.854, 8.036], [7.865, 8.21, 13.357], [9.733, 3.449, 10.681], [9.46, 3.472, 12.31], [8.979, 3.137, 6.064], [9.5, 5.301, 15.24], [10.008, 3.449, 9.099], [2.191, 1.338, 11.939], [8.05, 3.974, 12.848], [3.751, 3.022, 23.092], [2.11, 6.782, 20.406], [8.994, 1.611, 22.606], [3.753, 1.65, 24.566], [2.004, 4.14, 22.79], [3.776, 2.814, 20.94], [0.252, 3.026, 23.087], [7.248, 2.79, 20.9], [5.497, 1.458, 20.406], [2.45, 5.74, 18.563], [5.5, 1.612, 22.606], [3.749, 6.91, 24.537], [8.891, 10.448, 18.875], [0.184, 8.063, 20.926], [0.905, 10.295, 17.558], [2.006, 9.397, 22.778], [5.54, 6.609, 20.509], [7.038, 4.488, 16.927], [7.252, 4.471, 24.61], [2.13, 2.855, 18.821], [3.748, 4.468, 24.612], [0.255, 8.28, 23.058], [5.5, 5.618, 24.176], [9.0, 4.137, 22.795], [0.192, 2.727, 21.012], [3.757, 9.706, 24.596], [9.004, 0.356, 24.184], [0.089, 9.137, 19.046], [5.499, 4.138, 22.8], [0.254, 4.47, 24.605], [7.254, 8.277, 23.062], [7.652, 4.176, 15.069], [0.251, 6.91, 24.53], [5.497, 6.865, 22.584], [5.703, 10.483, 18.787], [9.039, 6.559, 20.433], [5.509, 9.395, 22.781], [2.004, 6.87, 22.58], [7.246, 0.285, 20.812], [5.527, 5.33, 18.902], [7.249, 1.652, 24.567], [0.256, 9.708, 24.596], [0.254, 1.651, 24.557], [9.037, 1.466, 20.41], [3.756, 8.278, 23.06], [7.249, 6.91, 24.538], [7.31, 4.017, 19.1], [3.958, 8.075, 20.875], [4.081, 4.343, 17.005], [5.493, 2.811, 18.95], [8.996, 6.866, 22.581], [7.258, 9.707, 24.601], [0.392, 5.72, 20.059], [7.305, 5.458, 20.649], [8.773, 2.623, 18.808], [2.003, 5.618, 24.169], [7.164, 8.015, 20.977], [7.249, 3.024, 23.093], [0.453, 0.339, 20.214], [7.286, 9.34, 19.437], [9.001, 5.618, 24.171], [2.092, 8.44, 19.201], [0.394, 7.561, 17.389], [5.507, 0.356, 24.185], [2.007, 1.614, 22.604], [3.756, 4.097, 19.12], [9.004, 9.395, 22.779], [2.007, 0.356, 24.182], [8.831, 7.972, 19.029], [1.918, 1.718, 20.481], [3.947, 9.259, 19.076], [5.612, 7.897, 18.789], [5.383, 3.436, 12.455], [8.79, 2.512, 15.238], [10.362, 6.794, 13.045], [0.37, 5.467, 17.712], [8.29, 0.23, 14.066], [8.872, 5.352, 18.654], [3.584, 0.396, 20.175], [5.418, 10.295, 15.981], [3.75, 5.512, 20.692], [3.847, 2.871, 15.412], [0.188, 1.799, 17.188], [5.91, 3.273, 14.598], [5.388, 6.181, 16.814], [0.172, 4.287, 13.003], [1.643, 8.98, 15.965], [6.762, 6.066, 14.703], [0.456, 0.684, 10.965], [3.737, 9.357, 17.032]]}, "structure_after_r2SCAN": {"cell_angstrom": [10.5, 10.5, 30.0], "elements": "Si O Si Si Si O O Si O O Si O O O O O Si O Si O O O O Si O Si Si O O O O Si O O O Si Si Si O O O Si Si Si Si O Si O O O O O O Si O O Si O O O O O O O O O Si O O Si O O Hf Hf O O O O Hf O Hf O O O O O O O Hf O O O O Hf Hf O O O Hf Hf O O Hf Hf O O O Hf O O O O O O O Hf Hf O Hf O O O O O O O O Hf O Hf O Hf Hf O O Hf O Hf O Hf O Hf Hf O Pb O O Th O O O Pb O Pb Pb O Th O Pb O Pb O", "tags": "000101000001100001110101011000110100001110110110101011000011010011101011212221211122111211212222122122212211221122212211112211121211211221221111111111111111111111", "positions_angstrom": [[4.517, 4.554, 6.379], [3.075, 4.313, 7.072], [4.161, 9.939, 6.396], [6.602, 7.559, 13.674], [8.043, 7.101, 6.462], [4.243, 0.598, 10.428], [4.951, 3.144, 5.722], [3.866, 0.668, 8.877], [1.1, 3.578, 8.739], [8.564, 9.489, 8.828], [5.426, 1.963, 6.74], [4.8, 1.198, 13.018], [9.661, 1.986, 12.72], [9.339, 2.092, 8.467], [1.422, 2.11, 6.632], [8.844, 5.83, 5.865], [1.598, 0.598, 7.212], [10.207, 9.431, 12.643], [3.71, 0.584, 12.018], [6.655, 8.374, 10.156], [9.036, 8.365, 6.524], [2.898, 6.857, 12.7], [6.899, 2.22, 7.305], [8.58, 9.659, 12.881], [2.257, 0.732, 8.691], [5.546, 7.363, 10.749], [8.154, 8.926, 10.258], [7.51, 6.721, 7.959], [4.508, 1.939, 8.093], [8.569, 0.456, 6.57], [1.458, 8.308, 11.105], [10.526, 8.018, 11.824], [5.689, 4.797, 7.486], [1.6, 5.782, 14.734], [2.621, 10.382, 6.177], [6.006, 6.187, 8.258], [9.541, 4.578, 6.581], [8.461, 1.982, 7.086], [4.02, 7.837, 10.525], [5.747, 6.022, 9.839], [8.098, 10.114, 11.383], [9.264, 9.726, 7.36], [3.117, 6.063, 14.119], [0.201, 5.606, 13.915], [1.624, 3.633, 7.186], [3.809, 7.04, 15.16], [9.39, 1.468, 14.312], [5.227, 0.574, 5.924], [5.787, 7.149, 12.316], [0.638, 4.596, 6.322], [3.782, 4.622, 13.853], [5.017, 7.252, 7.537], [0.193, 0.893, 14.967], [2.971, 8.124, 11.733], [9.304, 4.631, 8.214], [4.519, 5.859, 5.388], [5.155, 7.275, 5.911], [0.322, 10.137, 7.405], [5.983, 8.654, 14.664], [3.427, 9.508, 12.417], [6.736, 7.377, 5.527], [9.353, 7.894, 10.694], [4.384, 8.617, 5.49], [4.37, 9.854, 8.036], [8.018, 8.19, 13.17], [9.746, 3.49, 10.663], [9.475, 3.58, 12.293], [8.979, 3.137, 6.064], [9.579, 5.485, 15.016], [10.008, 3.449, 9.099], [2.311, 1.377, 12.042], [8.098, 4.18, 12.781], [4.322, 3.853, 22.835], [2.706, 7.619, 20.205], [9.566, 2.442, 22.35], [4.324, 2.481, 24.309], [2.575, 4.971, 22.533], [4.315, 3.593, 20.709], [0.824, 3.856, 22.83], [7.803, 3.599, 20.649], [6.054, 2.226, 20.16], [3.165, 6.623, 18.367], [6.071, 2.442, 22.349], [4.32, 7.74, 24.28], [9.495, 11.3, 18.414], [0.751, 8.859, 20.658], [1.631, 10.915, 17.278], [2.578, 10.228, 22.521], [6.133, 7.455, 20.276], [7.385, 5.127, 16.839], [7.823, 5.301, 24.354], [2.568, 3.854, 18.658], [4.319, 5.298, 24.355], [0.826, 9.111, 22.801], [6.071, 6.449, 23.919], [9.571, 4.968, 22.538], [0.735, 3.543, 20.754], [4.329, 10.537, 24.339], [9.576, 1.186, 23.927], [0.699, 9.893, 18.784], [6.071, 4.969, 22.543], [0.825, 5.301, 24.348], [7.826, 9.107, 22.805], [7.761, 4.46, 15.077], [0.822, 7.741, 24.273], [6.068, 7.696, 22.327], [6.225, 11.287, 18.57], [9.608, 7.393, 20.18], [6.08, 10.225, 22.524], [2.575, 7.7, 22.323], [7.878, 1.093, 20.482], [6.012, 6.145, 18.702], [7.82, 2.483, 24.311], [0.827, 10.538, 24.339], [0.825, 2.482, 24.3], [9.604, 2.312, 20.155], [4.327, 9.108, 22.803], [7.82, 7.741, 24.282], [7.85, 4.846, 18.887], [4.554, 8.92, 20.596], [4.494, 4.995, 16.869], [6.017, 3.61, 18.765], [9.567, 7.697, 22.324], [7.83, 10.538, 24.344], [1.016, 6.487, 19.902], [7.862, 6.3, 20.412], [9.332, 3.48, 18.574], [2.574, 6.449, 23.912], [7.759, 8.861, 20.694], [7.82, 3.855, 22.836], [0.98, 1.159, 19.896], [7.872, 10.163, 19.109], [9.572, 6.449, 23.914], [2.662, 9.25, 19.009], [1.004, 8.085, 17.254], [6.078, 1.187, 23.928], [2.579, 2.444, 22.348], [4.329, 4.892, 19.056], [9.575, 10.226, 22.522], [2.578, 1.187, 23.925], [9.415, 8.808, 18.763], [2.447, 2.528, 20.229], [4.52, 10.034, 18.794], [6.222, 8.7, 18.531], [5.475, 3.479, 12.588], [8.74, 2.644, 15.164], [10.542, 6.841, 12.865], [1.054, 5.946, 17.719], [8.282, 0.25, 14.003], [9.474, 6.146, 18.474], [4.08, 1.237, 19.806], [5.707, 10.758, 15.334], [4.328, 6.333, 20.574], [4.082, 3.259, 15.736], [0.379, 2.186, 16.902], [6.065, 3.366, 14.677], [5.502, 6.975, 16.654], [0.275, 4.314, 12.924], [2.117, 9.375, 15.764], [6.715, 6.222, 14.537], [0.544, 0.804, 11.075], [4.332, 9.633, 16.759]]}, "run_times": ["melt and quench of 2 cells with the learned potential PET-MAD, 64 runs (162 atoms): 2,107 to 6,017 s each on 4 vCPUs (AMD EPYC, Intel Xeon).", "r²SCAN relaxation, 128 runs (162 atoms): 150 to 1,161 s each on 16 vCPUs (AMD EPYC, Intel Xeon).", "HSE06 single point, 4 runs (162 atoms): 513 to 1,019 s each on 16 vCPUs (AMD EPYC, Intel Xeon)."]}